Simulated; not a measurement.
{"material": "amorphous SiO₂/largely crystalline HfO₂ with an oxide layer of Bi, at 10.9×10¹⁴ cations/cm²", "family": "thinner and thicker dipole layers between amorphous silica and largely crystalline hafnia", "design": {"dopant": "Bi", "codopant": null, "share": 50, "cations": 12}, "added_cations_1e14_per_cm2": {"Bi": 10.88}, "method": "Learned potentials made this structure. NEP89 quenched the two films, and PET-MAD relaxed them, and then, with every mass set to 25 u, melted the middle of the stack at 5000 K, held it at 3200 K for 4.5 ps, cooled it to 1400 K in 9 ps and then to 100 K, and relaxed it. r²SCAN at 500 eV (PAW, Γ point, dipole correction) then relaxed it for up to 12 steps, towards 0.12 eV/Å. Atoms tagged 0 stayed where the potentials put them, and those tagged 2 moved as one body. The undoped stacks' and crystalline oxides' values were calculated beforehand in the DFT code, with the same PAW files. A threshold shift is the vacuum step of a blank, which is the same stack with a layer of HfO₂, less this stack's. The blank's layer has as many cations as this one. What HSE06 adds to the blank is taken from a blank with eight. No cell was tested for whether bonds still join the silica to the hafnia.", "check_against_measurements": "At this dose the method failed its check. With La, Al and Y, mean shifts from the blank were 0.37 V off, where predicting no shift gives 0.29, though the three came out in the measured order. From the stack with no layer, which wasn't the check's zero, they were 0.20 V off. The measured values were interpolated or scaled from other doses, and the other elements and quantities are unchecked at this one. No measured shift was compared for Bi.", "limits": "There is no silicon channel, gate metal or fixed charge, and the layer was put at the interface by hand. The potentials have no explicit long-range electrostatics. PET-MAD's energies favour large dipoles more than r²SCAN's do, so it probably exaggerates differences between layers. The slab's free faces can set its gap. The melt's height is fixed by an assumed volume for each oxide, which the added thickness mostly repeats.", "note": "This is one small glass. Its step scatters from glass to glass by 0.6 to 1.2 V, depending on the layer, so only the mean of many is a prediction. A state's shares are as the DFT code divides it among the atoms, and another division would give other shares.", "zero_of_the_shifts": "The blank only adds HfO₂ to HfO₂, which should shift nothing, yet its vacuum step lies 0.41 ± 0.05 V from that of the stack with no layer, for an unknown cause. So the zero of these shifts is unsure by about that much, and those from the blank were mostly more negative than the measured ones.", "threshold_shift_of_all_cells_V": {"mean": -0.987, "standard_error": 0.062, "cells": 127, "mean_from_the_stack_with_no_layer": -0.577}, "r2SCAN": {"vacuum_step_hafnia_less_silica_eV": -0.35, "slab_gap_eV": 2.966, "highest_filled_state_shares": {"O": 0.8, "Si": 0.0, "Hf": 0.01, "Bi": 0.19}, "lowest_empty_state_shares": {"O": 0.44, "Si": 0.0, "Hf": 0.04, "Bi": 0.52}, "threshold_shift_V": -1.509, "largest_force_left_eV_per_angstrom": 0.604, "dopants": {"Bi": {"effective_coordination_number": 3.65, "oxygen_bond_angstrom": 2.187, "share_of_its_oxygens_on_Si": 0.07, "share_of_its_oxygens_on_Hf": 0.56}}, "Si_O_Si_bridges": 47, "oxygens_on_one_Si": 2, "O_O_bonds": 0}, "structure_from_the_learned_potentials": {"cell_angstrom": [10.5, 10.5, 31.0], "elements": "O Si O O O O Si O O O Si O O Si O O Si Si Si O O Si O O O Si Si O Si O O O Si O O Si Si O O Si O Si O Si O O O O Si Si O O Si O O Si O O Si O O O O O O O Si O O O Si O O O Hf O O O O O Hf O O Hf O O Hf O O O Hf O O O Hf O O O Hf O Hf O O O O O O O O O O O Hf O O Hf Hf Hf O O Hf O O Hf Hf Hf Hf Hf Hf Hf O O O Hf Hf Hf O O O O O O Hf O Bi O Bi O O O Bi O Bi O O O O O O O Bi Bi Bi O Bi O Bi Bi O Bi O Bi O O", "tags": "010010001011001101110100101100110100100110001000000100100001011101101111112212221112112212212112212111222112122222112122222121222111111121111212111111111111111111111111111111", "positions_angstrom": [[7.891, 5.193, 6.237], [9.359, 1.759, 10.288], [6.822, 0.282, 7.967], [1.609, 0.13, 7.918], [1.804, 1.577, 10.225], [0.536, 1.276, 5.796], [8.693, 3.921, 6.902], [8.406, 7.182, 7.939], [3.488, 8.65, 12.508], [0.491, 7.145, 7.831], [8.821, 4.664, 10.016], [7.85, 1.69, 9.754], [2.058, 3.404, 5.288], [9.74, 7.282, 8.877], [9.654, 6.092, 10.033], [7.063, 8.811, 9.762], [4.563, 2.6, 8.176], [2.477, 7.921, 11.519], [3.208, 5.075, 11.366], [7.31, 4.947, 10.584], [5.439, 8.671, 7.671], [10.045, 9.311, 11.097], [3.94, 5.146, 5.149], [1.858, 6.798, 5.558], [3.042, 5.217, 9.757], [4.308, 0.776, 5.847], [6.023, 5.913, 10.856], [0.98, 8.702, 11.614], [6.03, 9.64, 8.821], [7.02, 7.79, 5.764], [6.214, 9.771, 12.043], [3.844, 1.041, 11.823], [7.302, 1.797, 8.233], [9.893, 8.737, 9.582], [4.41, 7.724, 5.403], [0.564, 7.515, 6.235], [7.175, 8.63, 11.356], [9.622, 7.086, 5.607], [4.414, 2.258, 5.099], [3.124, 2.195, 10.925], [9.815, 0.468, 11.221], [1.221, 1.483, 8.72], [6.127, 2.892, 8.274], [3.434, 6.524, 5.885], [4.815, 5.241, 11.746], [3.928, 3.719, 7.222], [5.436, 10.142, 5.49], [4.317, 1.161, 7.439], [8.194, 6.815, 6.358], [3.628, 3.622, 5.633], [8.135, 2.38, 6.949], [2.336, 6.304, 12.004], [0.884, 2.815, 6.217], [3.536, 6.479, 7.495], [10.137, 1.522, 8.907], [1.424, 10.497, 6.296], [8.848, 4.271, 8.462], [2.868, 0.084, 5.559], [5.616, 8.594, 6.054], [9.481, 3.343, 10.817], [0.703, 9.109, 5.977], [6.585, 7.17, 11.749], [2.777, 3.551, 11.789], [5.129, 0.007, 9.871], [10.112, 3.799, 6.128], [4.05, 2.64, 9.692], [3.708, 6.55, 9.088], [1.507, 2.741, 7.733], [5.308, 6.45, 9.496], [8.712, 8.731, 11.881], [5.382, 0.568, 11.396], [3.017, 7.793, 9.94], [1.314, 8.854, 20.017], [1.015, 0.924, 20.038], [10.063, 0.599, 24.372], [8.316, 9.982, 24.085], [6.732, 3.661, 18.63], [6.564, 9.66, 25.897], [8.314, 7.259, 23.893], [8.311, 2.009, 23.886], [5.214, 5.448, 15.116], [9.875, 3.107, 21.74], [1.886, 1.647, 15.858], [4.812, 8.513, 25.474], [9.932, 6.072, 22.243], [1.691, 3.694, 20.95], [1.312, 8.515, 25.478], [1.312, 4.736, 24.088], [5.634, 5.334, 16.995], [4.812, 9.983, 24.082], [8.312, 3.26, 25.472], [8.208, 5.836, 20.269], [8.313, 4.734, 24.085], [3.042, 6.092, 22.173], [6.445, 4.717, 20.362], [3.064, 1.968, 25.841], [3.067, 7.219, 25.85], [4.505, 3.685, 19.846], [6.563, 5.848, 24.376], [8.91, 6.865, 17.104], [1.278, 1.877, 21.718], [6.992, 3.327, 21.518], [4.81, 4.735, 24.086], [6.559, 7.22, 25.845], [6.562, 1.968, 25.839], [2.814, 4.975, 18.306], [6.243, 1.853, 11.818], [4.809, 7.26, 23.89], [8.566, 8.462, 19.868], [4.81, 2.009, 23.885], [10.059, 1.966, 25.844], [1.312, 9.984, 24.085], [3.062, 0.599, 24.37], [1.309, 7.262, 23.895], [6.252, 8.63, 21.57], [8.216, 1.851, 21.796], [8.314, 8.512, 25.476], [4.524, 3.891, 17.771], [3.061, 9.661, 25.898], [1.309, 2.011, 23.888], [4.811, 3.26, 25.471], [10.064, 9.659, 25.901], [10.06, 7.217, 25.854], [1.465, 7.679, 21.675], [10.062, 5.85, 24.379], [10.223, 4.737, 20.708], [1.311, 3.262, 25.474], [6.564, 0.597, 24.37], [3.061, 5.85, 24.378], [9.989, 9.999, 20.312], [6.588, 6.055, 22.238], [3.049, 0.862, 22.185], [10.081, 8.549, 21.837], [3.047, 5.011, 20.318], [8.314, 7.359, 21.682], [4.808, 10.345, 21.573], [6.562, 4.408, 25.899], [4.93, 0.104, 19.705], [6.536, 0.702, 22.271], [10.068, 0.651, 22.196], [9.74, 4.126, 18.927], [10.062, 4.407, 25.901], [4.888, 7.242, 21.837], [3.06, 4.408, 25.901], [9.404, 0.084, 16.357], [0.286, 4.121, 16.549], [8.92, 6.88, 14.952], [1.976, 8.172, 17.162], [4.882, 6.158, 20.154], [3.878, 7.012, 14.812], [1.998, 8.195, 15.044], [4.787, 1.988, 17.154], [7.218, 2.207, 13.668], [3.428, 8.66, 21.689], [1.245, 6.19, 20.284], [8.412, 0.842, 20.053], [0.936, 6.384, 15.389], [7.62, 9.773, 17.332], [3.585, 4.182, 15.797], [6.636, 6.948, 14.915], [4.077, 1.389, 15.216], [1.606, 3.564, 15.076], [6.656, 1.119, 18.492], [6.202, 0.712, 14.615], [8.523, 3.995, 17.261], [10.417, 10.01, 18.132], [0.906, 6.084, 17.556], [7.406, 7.863, 18.223], [3.9, 9.781, 15.541], [5.174, 8.688, 14.171], [8.282, 1.917, 17.031], [2.072, 10.013, 18.406], [9.512, 8.817, 14.997], [6.095, 3.851, 14.307]]}, "structure_after_r2SCAN": {"cell_angstrom": [10.5, 10.5, 31.0], "elements": "O Si O O O O Si O O O Si O O Si O O Si Si Si O O Si O O O Si Si O Si O O O Si O O Si Si O O Si O Si O Si O O O O Si Si O O Si O O Si O O Si O O O O O O O Si O O O Si O O O Hf O O O O O Hf O O Hf O O Hf O O O Hf O O O Hf O O O Hf O Hf O O O O O O O O O O O Hf O O Hf Hf Hf O O Hf O O Hf Hf Hf Hf Hf Hf Hf O O O Hf Hf Hf O O O O O O Hf O Bi O Bi O O O Bi O Bi O O O O O O O Bi Bi Bi O Bi O Bi Bi O Bi O Bi O O", "tags": "010010001011001101110100101100110100100110001000000100100001011101101111112212221112112212212112212111222112122222112122222121222111111121111212111111111111111111111111111111", "positions_angstrom": [[7.891, 5.193, 6.237], [9.349, 1.77, 10.293], [6.822, 0.282, 7.967], [1.609, 0.13, 7.918], [1.796, 1.556, 10.216], [0.536, 1.276, 5.796], [8.693, 3.921, 6.902], [8.406, 7.182, 7.939], [3.342, 8.619, 12.438], [0.491, 7.145, 7.831], [8.808, 4.66, 10.016], [7.84, 1.712, 9.756], [2.058, 3.404, 5.288], [9.74, 7.282, 8.877], [9.638, 6.094, 10.03], [7.015, 8.79, 9.796], [4.563, 2.6, 8.176], [2.345, 7.85, 11.471], [3.159, 5.024, 11.314], [7.278, 4.898, 10.541], [5.439, 8.671, 7.671], [9.963, 9.308, 11.075], [3.94, 5.146, 5.149], [1.858, 6.798, 5.558], [3.012, 5.175, 9.705], [4.308, 0.776, 5.847], [5.993, 5.86, 10.848], [0.872, 8.634, 11.581], [6.03, 9.64, 8.821], [7.02, 7.79, 5.764], [6.03, 9.576, 12.111], [3.794, 1.002, 11.805], [7.302, 1.797, 8.233], [9.837, 8.751, 9.551], [4.41, 7.724, 5.403], [0.564, 7.515, 6.235], [7.095, 8.566, 11.399], [9.622, 7.086, 5.607], [4.414, 2.258, 5.099], [3.115, 2.168, 10.914], [9.799, 0.466, 11.206], [1.221, 1.483, 8.72], [6.127, 2.892, 8.274], [3.434, 6.524, 5.885], [4.761, 5.186, 11.696], [3.928, 3.719, 7.222], [5.436, 10.142, 5.49], [4.317, 1.161, 7.439], [8.194, 6.815, 6.358], [3.628, 3.622, 5.633], [8.135, 2.38, 6.949], [2.253, 6.238, 11.936], [0.884, 2.815, 6.217], [3.536, 6.479, 7.495], [10.133, 1.533, 8.908], [1.424, 10.497, 6.296], [8.848, 4.271, 8.462], [2.868, 0.084, 5.559], [5.616, 8.594, 6.054], [9.488, 3.355, 10.817], [0.703, 9.109, 5.977], [6.615, 7.06, 11.763], [2.723, 3.517, 11.763], [5.111, -0.024, 9.881], [10.112, 3.799, 6.128], [4.045, 2.628, 9.688], [3.679, 6.527, 9.086], [1.507, 2.741, 7.733], [5.274, 6.446, 9.505], [8.642, 8.759, 11.873], [5.308, 0.425, 11.459], [2.933, 7.754, 9.908], [0.016, 8.004, 20.113], [-0.482, 0.047, 20.074], [8.576, -0.386, 24.414], [6.828, 8.998, 24.128], [5.352, 3.033, 18.577], [5.076, 8.676, 25.939], [6.827, 6.274, 23.936], [6.823, 1.025, 23.928], [4.043, 5.016, 15.164], [8.412, 2.143, 21.772], [0.744, 1.372, 15.674], [3.325, 7.529, 25.517], [8.48, 5.101, 22.301], [0.268, 2.745, 20.994], [-0.176, 7.53, 25.52], [-0.176, 3.752, 24.13], [4.376, 4.867, 17.05], [3.325, 8.999, 24.125], [6.824, 2.276, 25.514], [6.824, 4.867, 20.331], [6.826, 3.75, 24.128], [1.593, 5.105, 22.201], [5.022, 3.822, 20.429], [1.576, 0.983, 25.884], [1.58, 6.234, 25.892], [3.1, 2.812, 19.765], [5.075, 4.863, 24.419], [7.48, 6.048, 17.227], [-0.237, 0.95, 21.78], [5.552, 2.283, 21.381], [3.323, 3.751, 24.129], [5.072, 6.235, 25.887], [5.074, 0.984, 25.882], [1.46, 4.273, 18.311], [6.265, 1.63, 11.939], [3.321, 6.276, 23.932], [7.066, 7.534, 19.924], [3.323, 1.025, 23.928], [8.571, 0.982, 25.887], [-0.176, 9.0, 24.127], [1.574, -0.386, 24.413], [-0.178, 6.278, 23.938], [4.758, 7.69, 21.591], [6.753, 0.836, 21.824], [6.826, 7.528, 25.518], [3.265, 3.328, 17.732], [1.574, 8.676, 25.94], [-0.179, 1.027, 23.93], [3.324, 2.276, 25.514], [8.577, 8.675, 25.943], [8.572, 6.233, 25.896], [0.042, 6.733, 21.738], [8.574, 4.866, 24.422], [8.806, 3.791, 20.764], [-0.177, 2.278, 25.516], [5.077, -0.388, 24.412], [1.574, 4.866, 24.421], [8.581, 9.014, 20.286], [5.125, 5.074, 22.267], [1.536, -0.102, 22.242], [8.657, 7.56, 21.818], [1.61, 4.073, 20.34], [6.89, 6.396, 21.72], [3.268, 9.386, 21.657], [5.074, 3.424, 25.942], [3.026, -0.917, 19.768], [5.05, -0.264, 22.285], [8.58, -0.339, 22.224], [8.45, 3.168, 18.956], [8.574, 3.423, 25.944], [3.434, 6.295, 21.888], [1.573, 3.424, 25.944], [8.093, -0.804, 16.515], [-1.02, 3.712, 16.487], [7.659, 6.077, 15.088], [1.125, 7.523, 17.318], [3.433, 5.243, 20.193], [2.964, 6.714, 14.826], [1.124, 7.678, 15.221], [3.547, 1.486, 17.022], [6.353, 1.896, 14.071], [1.96, 7.7, 21.874], [-0.191, 5.265, 20.323], [6.988, -0.092, 20.023], [0.209, 5.746, 15.508], [6.162, 9.016, 17.346], [2.414, 3.738, 15.728], [5.596, 6.33, 14.919], [2.808, 1.066, 15.077], [0.368, 3.342, 14.982], [5.374, 0.38, 18.488], [5.117, 0.331, 14.448], [7.237, 3.293, 17.35], [9.01, 8.932, 18.202], [-0.209, 5.558, 17.618], [5.911, 7.041, 18.235], [2.831, 9.429, 15.412], [4.449, 8.561, 14.31], [6.901, 1.139, 17.193], [0.905, 9.327, 18.664], [8.091, 8.056, 15.098], [4.964, 3.416, 14.364]]}, "run_times": ["melt and quench of 2 cells with the learned potential PET-MAD, 64 runs (174 atoms): 2,103 to 5,799 s each on 4 vCPUs (AMD EPYC, Intel Xeon).", "r²SCAN relaxation, 127 runs (174 atoms): 125 to 728 s each on 16 vCPUs (AMD EPYC, Intel Xeon).", "HSE06 single point, 4 runs (174 atoms): 515 to 901 s each on 16 vCPUs (AMD EPYC)."]}